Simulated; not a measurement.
{"formula": "Ni2PtSn6", "space_group": "P-31m", "property": "Mössbauer parameters", "of": {"nucleus": "119Sn"}, "method": {"name": "r²SCAN", "program": "dft", "known_error": "In our tests its isomer shifts missed 27 measured ones by 0.12 mm/s on average, and its splittings were typically a quarter off, and too large for tin(II)."}, "notes": ["The parameters are for atoms at rest. Velocities are for the γ ray of 23.87 keV. The splitting has the sign of eQVzz, for the excited level's tabulated quadrupole moment Q of −132 mb (Stone, IAEA, INDC(NDS)-0833, 2021).", "The isomer shift is against CaSnO₃ or SnO₂, from the density at the nucleus by a straight line that is fitted to the measured shifts of 27 sites. How well it ranks similar crystals hasn't been tested.", "Spin–orbit coupling is left out, which can move the gradients at and beside Pt and Sn. In our tests it moved some heavy elements' by next to nothing, and Bi's in Bi₂Se₃ by over half.", "The remaining notes are on the crystal's structure and ground state.", "r²SCAN puts grey tin, the reference for Sn, about 0.1 eV per atom too far below white tin, the metal (against the real difference in Mehl et al., arXiv:2010.07168). So a metal's formation energy can be about 0.1 eV too high for each Sn atom, as our fit to measured intermetallics also finds, with a wide scatter. That changes its energy above the hull only where elemental Sn is a competing phase."], "values": {"sites": {"Sn": {"isomer_shift_mm_per_s": 2.27, "quadrupole_splitting_mm_per_s": 1.15, "Vzz_1e21_V_per_m2": -12.8, "asymmetry": 0.74, "Vzz_axis": "at 47° to its shortest bond (to Ni)"}}}, "structure": {"cell": {"a": 6.409, "c": 5.663}, "sites": [["Ni", "2c", "1/3", "2/3", 0], ["Pt", "1b", 0, 0, 0.5], ["Sn", "6k", 0.367, 0, 0.2697]], "relaxed_in": "r²SCAN", "starting_structure": "a calculated one from the Alexandria database"}, "ground_state": {"method": "r²SCAN", "program": "dft", "energy_above_hull_meV_per_atom": 121, "magnetic_order": "none"}, "notes_on_the_results": {"notes": ["By Löwdin's projections, Sn's valence shell holds 1.60 s and 2.49 p electrons, of which the p orbital along the axis of Vzz holds 0.91 electrons, and the two across it 0.79 each on average. These counts move charge from anions to cations, so they compare only between sites with like neighbours, and to about 0.03 electron. In our tests an imbalance of under 0.2 electron followed the gradient poorly. In a few test crystals an s electron was worth about +3.6 mm/s of shift, and a p electron −0.4."]}, "run_times": {"this_property": ["r²SCAN single point with electric field gradients, 2 runs (9 atoms): 10 s (1,100 k-points) and 16 s (2,535 k-points) on 16 vCPUs (AMD EPYC).", "r²SCAN single point (9 atoms, 576 k-points): 34 s on 4 vCPUs (AMD EPYC).", "Together these used 9.2 vCPU-minutes."]}}